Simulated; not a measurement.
{"formula": "ZrRh5Si", "space_group": "P4/mmm", "property": "optical response and colour of a metal", "method": {"name": "r²SCAN", "program": "dft", "known_error": "In our tests on 21 metals, its reflectance near 633 nm missed the measured one by 4 percentage points in the median, but by 19 to 28 in copper, TiN and AuAl₂, and in an earlier test by 38 in VN."}, "notes": ["The spectrum is that of independent particles, without local fields or spin–orbit coupling. The free electrons' damping isn't calculated, but taken as 0.1 eV. The transitions between bands are smeared by 0.1 eV, and their lifetimes, which would smooth peaks and dips, are left out.", "A reflectance is a flat surface's at normal incidence, and the colour is that of its mirror reflection in daylight. They and ε are means over polarisations. The film is free-standing and has that mean ε, and the sunlight is AM1.5G. The sphere is far smaller than the wavelength, and a value for a range is a mean over photon energy. The dip is the lowest clear local minimum from 390 to 750 nm, and its place is only rough.", "The lowest plasmon is taken as the first energy at which ε₁ rises through zero with an ε₂ under 2, or under 5 if that zero is sharp. The strongest peak of energy loss can lie far higher. Over 8 eV ε₁ often grazes zero, so the plasmon can be many eV wide, and another zero could have counted. Its energy hasn't been tested against measurement."], "values": {"unscreened_plasma_energy_of_free_electrons_eV": 4.92, "least_unscreened_plasma_energy_over_polarisations_eV": 4.63, "polarisation_of_plasmon_and_onset": "none, as they are those of the mean ε", "lowest_plasmon_eV": 21.89, "interband_onset_eV": null, "reflectance_percent": {"450 nm": 55, "550 nm": 50, "633 nm": 55, "650 nm": 56}, "permittivity_at_633_nm": {"ε1": -1.2, "ε2": 20}, "dip_in_reflectance": {"wavelength_nm": 560, "reflectance_percent": 49}, "interband_ε2": {"0.5 eV": 94, "0.75 eV": 54, "1 eV": 40, "1.25 eV": 31, "1.5 eV": 24, "2 eV": 19, "3 eV": 21, "5 eV": 10}, "plasmonic_quality_−ε1/ε2_at_633_nm": 0.06, "colour_CIELAB": {"L*": 77, "a*": 3, "b*": -4, "C*": 5}, "sunlight_absorbed_by_an_opaque_piece_percent": 38, "daylight_through_a_10_nm_film_percent": 22, "width_of_hyperbolic_range_eV": 0.0, "absorption_of_a_small_sphere_in_water_um2_per_um3": {"400 to 700 nm": 12, "700 to 1350 nm": 4.8}, "mean_interband_ε2_from_800_to_2500_nm": 45}, "structure": {"cell": {"a": 3.971, "c": 6.619}, "sites": [["Zr", "1a", 0, 0, 0], ["Rh", "1c", 0.5, 0.5, 0], ["Rh", "4i", 0, 0.5, 0.2936], ["Si", "1d", 0.5, 0.5, 0.5]], "relaxed_in": "r²SCAN", "starting_structure": "a calculated one from the Alexandria database"}, "ground_state": {"method": "r²SCAN", "program": "dft", "energy_above_hull_meV_per_atom": 62, "magnetic_order": "none"}, "notes_on_the_results": {"notes": ["The free electrons' plasma energy is 4.92 eV (5.1 across c and 4.6 along c). The mean ε₁ first rises through zero at 2.03 eV, but with an ε₂ of 19 that is too damped to count as a plasmon. The lowest zero that is sharp, or has little loss, is the plasmon at 21.89 eV.", "Up to 8 eV, the mean ε₂ of the transitions between bands has a local peak of 27 at 2.8 eV. It is already over 1 at 0.3 eV, the lowest energy that is looked at, so no onset is given. A clear window, in which it stays under 1 just above the plasmon, is looked for only where the plasmon lies under 5 eV.", "At 633 nm, by axis, ε is 0.82 + 20i across c and −5.1 + 21i along c. Depending on the polarisation, it reflects 53% across c and 60% along c, a contrast of 7 points.", "Between 0.5 and 5 eV, a small sphere of it in water absorbs with its most prominent peak at 2.12 eV, where its cross-section for each volume is 11 μm² per μm³ and ε is −3.7 + 17i for the polarisation that absorbs most. By 5 eV that cross-section has risen further, to 54. The sphere's plasmon needs ε₁ near −3.5 and a small ε₂.", "From 2.90 eV to 3.43 eV, ε₁ is negative for one polarisation and positive for another, and that is the widest of several such stretches. But to count as hyperbolic it has to be larger in size than ε₂ in both, and no such range is 0.05 eV wide. Within that stretch it comes nearest at 3.16 eV, where ε is −8.4 + 15i across c and 6.8 + 13i along c."]}, "run_times": {"this_property": ["r²SCAN single point with independent-particle optics (7 atoms, 576 k-points, 115 bands, k·p interpolation between the k-points): 82 s on 4 vCPUs (AMD EPYC)."]}}